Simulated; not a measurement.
{"formula": "Zr12Al3Sb", "space_group": "Pmmm", "property": "electric field gradients and quadrupole couplings", "method": {"name": "r²SCAN", "program": "dft", "known_error": "In our tests on 74 crystals, none a known magnet or with a U, 83 quadrupole couplings lay typically 10% from the measured ones, but small ones can be far off, and in four salts with nearly degenerate d orbitals Fe's Mössbauer splittings were mostly 1.6 to 3 times too large."}, "notes": ["The gradients are for atoms at rest. Vzz is the tensor's principal value of largest size. A coupling is the size of eQVzz/h, for the isotope's tabulated quadrupole moment Q (Stone, IAEA, INDC(NDS)-0833, 2021). A site's number counts its element's sites in the structure's order.", "Spin–orbit coupling is left out, which can move the gradients at and beside Sb. In our tests it moved some heavy elements' by next to nothing, and Bi's in Bi₂Se₃ by over half.", "The gradients are those of the magnetic state, whose order, uneven filling of the orbitals or slight distortion can give a site a gradient or an asymmetry that the structure's symmetry forbids. Where it makes a site's atoms differ, the largest is given. An NQR line leaves out the hyperfine field of that order, which would split it."], "caution": "Some of these results are doubtful; see the notes after them.", "structure": {"cell": {"a": 5.562, "b": 5.557, "c": 11.141}, "sites": [["Zr", "2m", 0, 0.2502, 0], ["Zr", "2n", 0, 0.2445, 0.5], ["Zr", "2s", 0.5, 0, 0.1238], ["Zr", "2s", 0.5, 0, 0.371], ["Zr", "4x", 0.2478, 0.5, 0.2472], ["Al", "1f", 0.5, 0.5, 0], ["Al", "2q", 0, 0, 0.2523], ["Sb", "1h", 0.5, 0.5, 0.5]], "relaxed_in": "r²SCAN", "starting_structure": "a guess, made by putting other elements into a known structure and scaling its cell"}, "values": {"sites": {"Zr1": {"Vzz_1e21_V_per_m2": 13.7, "asymmetry": 0.06, "isotope": "91Zr", "quadrupole_coupling_size_MHz": 58.4, "highest_NQR_line_MHz": 17.5}, "Zr2": {"Vzz_1e21_V_per_m2": 11.0, "asymmetry": 0.49, "isotope": "91Zr", "quadrupole_coupling_size_MHz": 46.7, "highest_NQR_line_MHz": 13.4}, "Zr3": {"Vzz_1e21_V_per_m2": 14.3, "asymmetry": 0.05, "isotope": "91Zr", "quadrupole_coupling_size_MHz": 60.7, "highest_NQR_line_MHz": 18.2}, "Zr4": {"Vzz_1e21_V_per_m2": 8.98, "asymmetry": 0.63, "isotope": "91Zr", "quadrupole_coupling_size_MHz": 38.2, "highest_NQR_line_MHz": 10.7}, "Zr5": {"Vzz_1e21_V_per_m2": 12.2, "asymmetry": 0.27, "isotope": "91Zr", "quadrupole_coupling_size_MHz": 51.8, "highest_NQR_line_MHz": 15.3}, "Al1": {"Vzz_1e21_V_per_m2": -0.09, "asymmetry": 0.09, "isotope": "27Al", "quadrupole_coupling_size_MHz": 0.307, "highest_NQR_line_MHz": 0.092}, "Al2": {"Vzz_1e21_V_per_m2": 0.05, "asymmetry": 0.81, "isotope": "27Al", "quadrupole_coupling_size_MHz": 0.174, "highest_NQR_line_MHz": 0.047}, "Sb": {"Vzz_1e21_V_per_m2": 1.29, "asymmetry": 0.25, "Vzz_axis": "along c", "isotope": "121Sb", "quadrupole_coupling_size_MHz": 16.9, "highest_NQR_line_MHz": 5.0}}}, "ground_state": {"method": "r²SCAN", "program": "dft", "energy_above_hull_meV_per_atom": 70, "magnetic_order": "ferromagnetic", "kind_of_order_is_decided_in_this_method": false}, "notes_on_the_results": {"notes": ["By Löwdin's projections, Sb's p orbital along the axis of Vzz holds 1.23 electrons, and the two across it 1.24 each on average. These counts move charge from anions to cations, so they compare only between sites with like neighbours, and to about 0.03 electron. In our tests an imbalance of under 0.2 electron followed the gradient poorly.", "At Zr1, Zr2, Zr3, Zr4, Zr5, Al1 and Al2, a coarser mesh of k-points may change the gradient by up to a quarter, or by 0.04 × 10²¹ V/m² where it is small.", "Where the asymmetry is near 1, Vzz's sign and axis say little.", "The remaining notes are on the crystal's structure and ground state.", "The magnetic order is undecided, since the lowest states are too close to rank with confidence. DFT often gives a metal weak moments that the real one lacks, so this one's may not be real."]}, "run_times": {"this_property": ["r²SCAN single point with electric field gradients, 2 runs (16 atoms, spin-polarised): 60 s (294 k-points) and 73 s (512 k-points) on 16 vCPUs (AMD EPYC).", "r²SCAN single point (16 atoms, 294 k-points, spin-polarised): 75 s on 16 vCPUs (AMD EPYC).", "Together these used 55 vCPU-minutes."]}}